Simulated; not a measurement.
{"formula": "KNaPbS2", "space_group": "C2/m", "property": "spin–orbit splittings at the band edges", "method": {"name": "r²SCAN with spin–orbit coupling", "program": "dft", "known_error": "In our tests on 11 semiconductors with no atom heavier than tellurium, r²SCAN's split-off energies were typically 5% under the measured ones (in Carrier and Wei, arXiv:cond-mat/0403409), while its gaps are usually too narrow, and its spin splittings have had only one test against measurement (Sakano et al., arXiv:1205.3005)."}, "notes": ["The bands, and so the gap, were made self-consistent with spin–orbit coupling, with no atom moved.", "The crystal has an inversion, which with time reversal keeps every level twofold, so no band's spins are split.", "Coordinates of k are in the reciprocal axes of the conventional cell.", "The remaining notes are on the crystal's structure and ground state.", "Without spin–orbit coupling, the gap in r²SCAN+rVV10 of a compound of Pb, Bi or Po can be far wider than the real one, as it is in PbTe and Bi₂Te₃.", "With spin–orbit coupling a gap in r²SCAN+rVV10 is usually too narrow, so it needn't be nearer the real one than the gap without."], "structure": {"cell": {"a": 15.203, "b": 4.464, "c": 8.833, "beta": 89.27}, "sites": [["K", "4i", 0.1887, 0, 0.1839], ["Na", "4i", 0.1919, 0, 0.5673], ["Pb", "4i", 0.4524, 0, 0.2647], ["S", "4i", 0.1415, 0, 0.8499], ["S", "4i", 0.3728, 0, 0.5425]], "relaxed_in": "r²SCAN+rVV10", "starting_structure": "a calculated one from the Alexandria database"}, "values": {"r²SCAN_gap_without_the_coupling_eV": 1.97, "r²SCAN_gap_with_the_coupling_eV": 1.8, "valence_top_at": "Γ", "conduction_bottom_at": "zone-boundary point k = (1, 0, 0)", "valence_spin_splitting_meV": 0, "valence_spin_splitting_coefficient_α_eV_Å": 0, "conduction_spin_splitting_meV": 0, "conduction_spin_splitting_coefficient_α_eV_Å": 0}, "ground_state": {"method": "r²SCAN+rVV10", "program": "dft", "energy_above_hull_meV_per_atom": 110, "magnetic_order": "none"}, "notes_on_the_results": {"notes": ["Without the coupling, neither edge is a threefold level that lies clear of the other bands, so no split-off energy is given."]}, "run_times": {"this_property": ["r²SCAN single point, 2 runs (10 atoms): 9 s (30 k-points) and 22 s (144 k-points) on 4 vCPUs (Intel Xeon).", "r²SCAN single point with band energies (10 atoms, 30 k-points, bands at 78 k-points): 6 s on 16 vCPUs (Intel Xeon).", "r²SCAN single point with band energies, 2 runs (10 atoms, 30 k-points, bands at 22 k-points): 9 to 14 s each on 4 vCPUs (Intel Xeon).", "r²SCAN+SOC single point with band energies (10 atoms, 30 k-points, with a search for the band edges over many further k-points): 10 s on 16 vCPUs (Intel Xeon).", "Together these used 7.9 vCPU-minutes."]}}